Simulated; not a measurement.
{"formula": "Nb3S5", "space_group": "P1", "property": "Seebeck coefficient against doping and temperature", "of": {"carriers": "electrons"}, "method": {"name": "Boltzmann equation at a constant relaxation time, on HSE06's bands with spin–orbit coupling, as our own script fitted them to its levels and r²SCAN's", "program": "The DFT code and BoltzTraP2 26.3.1", "known_error": "In our tests on five undoped semimetals at 300 K, it had the wrong sign in two, and missed the measured coefficients by 8 to 79 μV/K, while it gave another, Fe₂VAl, a false gap of about 1 eV. In later tests with the DFT code on ScAs and WSi₂, whose bands overlap by over 1 eV, it had the right signs, and missed their small coefficients by up to 7 μV/K. In our tests on 16 doped crystals with gaps under 1 eV in r²SCAN, it missed 66 measured coefficients by 20 μV/K in the median, and nine in ten by under 70."}, "notes": ["BoltzTraP2 interpolated the bands from 599 k-points that symmetry leaves distinct, and misses further points near the edges by about 1 meV.", "Each mass is that of one parabolic band with as many electrons and the same conductivity or Seebeck coefficient. Those are of the electrons alone, and count the undoped crystal's own among them.", "The values without an axis are for grains of all orientations side by side. In so low a symmetry the axes are the conductivity's principal ones, which are found anew at each doping and temperature.", "While one sign of carrier conducts, the coefficient depends on how the relaxation time changes with energy, and not on its length. The second set of values has scattering in proportion to the density of states, which in doped crystals missed measurements by more, nearly always falling short, and sometimes had the wrong sign. Among undoped semimetals it had the measured sign in CoSi, NbP, NbAs, TaAs and ScAs, but on r²SCAN's bands not in Fe₂VAl.", "Doping only moves the Fermi level in the static crystal's bands, which is crude at 10²¹ per cm³. Phonon drag and polarons are left out, and whether the crystal can be so doped or so heated isn't calculated."], "caution": "Some of these results are doubtful; see the notes after them.", "structure": {"cell": {"a": 7.903, "b": 8.895, "c": 9.233, "alpha": 93.97, "beta": 94.82, "gamma": 113.5}, "sites": [["Nb", "1a", 0, 0, 0], ["Nb", "1a", 0.0322, 0.8972, 0.5028], ["Nb", "1a", 0.1424, 0.3089, 0.6033], ["Nb", "1a", 0.234, 0.7053, 0.7025], ["Nb", "1a", 0.3404, 0.1043, 0.8012], ["Nb", "1a", 0.4364, 0.5033, 0.895], ["Nb", "1a", 0.5451, 0.9084, 0.002], ["Nb", "1a", 0.5922, 0.3946, 0.5972], ["Nb", "1a", 0.6395, 0.3035, 0.1061], ["Nb", "1a", 0.7407, 0.7069, 0.2005], ["Nb", "1a", 0.84, 0.1035, 0.2998], ["Nb", "1a", 0.9358, 0.5041, 0.4033], ["S", "1a", 0.0061, 0.0543, 0.733], ["S", "1a", 0.0451, 0.9532, 0.2487], ["S", "1a", 0.1079, 0.4531, 0.8308], ["S", "1a", 0.1325, 0.3571, 0.3421], ["S", "1a", 0.2093, 0.8547, 0.9333], ["S", "1a", 0.2298, 0.7527, 0.443], ["S", "1a", 0.3051, 0.2537, 0.0304], ["S", "1a", 0.3254, 0.1427, 0.5353], ["S", "1a", 0.4135, 0.657, 0.1258], ["S", "1a", 0.431, 0.567, 0.6347], ["S", "1a", 0.5103, 0.0508, 0.2306], ["S", "1a", 0.5321, 0.9546, 0.7403], ["S", "1a", 0.6034, 0.453, 0.3316], ["S", "1a", 0.6414, 0.3543, 0.8482], ["S", "1a", 0.7054, 0.8526, 0.4263], ["S", "1a", 0.7324, 0.7477, 0.9322], ["S", "1a", 0.806, 0.2518, 0.5299], ["S", "1a", 0.8384, 0.1701, 0.0402], ["S", "1a", 0.8998, 0.6494, 0.6337], ["S", "1a", 0.934, 0.5557, 0.1444]], "relaxed_in": "r²SCAN", "starting_structure": "a calculated one from the Materials Project"}, "values": {"net_doping_per_cm3": [1e+18, 1e+19, 1e+20, 1e+21], "seebeck_coefficient_microvolt_per_K": {"300 K": [19, 14, -29, -34], "600 K": [50, 48, 30, -38], "900 K": [70, 69, 62, -8]}, "seebeck_coefficient_with_scattering_by_density_of_states_microvolt_per_K": {"300 K": [94, 97, 115, 73], "600 K": [73, 75, 94, 158], "900 K": [59, 61, 72, 144]}, "seebeck_coefficient_by_axis_microvolt_per_K": {"best conducting": {"300 K": [38, 34, -24, -32], "600 K": [58, 58, 44, -33], "900 K": [67, 66, 64, 1]}, "second": {"300 K": [18, 14, -1, -44], "600 K": [55, 53, 41, -45], "900 K": [83, 82, 77, 18]}, "third": {"300 K": [-46, -56, -95, -25], "600 K": [11, 6, -36, -36], "900 K": [46, 44, 23, -58]}}, "conductivity_over_relaxation_time_1e18_per_ohm_m_s": {"300 K": [4.8, 4.8, 4.8, 10], "600 K": [7.6, 7.5, 6.9, 8.3], "900 K": [11, 11, 9.7, 8.4]}, "conductivity_over_relaxation_time_by_axis_1e18_per_ohm_m_s": {"best conducting": {"300 K": [7.1, 6.9, 6.6, 15], "600 K": [11, 11, 9.4, 11], "900 K": [14, 14, 13, 11]}, "second": {"300 K": [5.5, 5.4, 5.3, 9.9], "600 K": [8.8, 8.7, 7.9, 8.0], "900 K": [13, 13, 11, 8.5]}, "third": {"300 K": [1.9, 2.0, 2.7, 6.0], "600 K": [3.4, 3.4, 3.4, 5.9], "900 K": [5.2, 5.2, 4.9, 6.2]}}, "undoped_seebeck_coefficient_microvolt_per_K": {"300 K": 20, "600 K": 50, "900 K": 70}, "undoped_seebeck_coefficient_with_scattering_by_density_of_states_microvolt_per_K": {"300 K": 94, "600 K": 72, "900 K": 59}, "undoped_seebeck_coefficient_by_axis_microvolt_per_K": {"best conducting": {"300 K": 38, "600 K": 58, "900 K": 67}, "second": {"300 K": 19, "600 K": 55, "900 K": 83}, "third": {"300 K": -45, "600 K": 11, "900 K": 47}}, "undoped_conductivity_over_relaxation_time_1e18_per_ohm_m_s": {"300 K": 4.8, "600 K": 7.6, "900 K": 11}, "undoped_conductivity_over_relaxation_time_by_axis_1e18_per_ohm_m_s": {"best conducting": {"300 K": 7.1, "600 K": 11, "900 K": 14}, "second": {"300 K": 5.5, "600 K": 8.9, "900 K": 13}, "third": {"300 K": 1.9, "600 K": 3.4, "900 K": 5.2}}, "undoped_carriers_of_each_sign_per_cm3": {"300 K": 4.5e+19, "600 K": 9.6e+19, "900 K": 1.7e+20}, "fermi_level_above_the_conduction_band_bottom_eV": {"300 K": [0.02, 0.03, 0.06, 0.15], "600 K": [-0.03, -0.02, 0.0, 0.12], "900 K": [-0.08, -0.07, -0.05, 0.09]}, "conductivity_mass_in_electron_masses": {"300 K": [1.1, 1.1, 1.3, 2.8], "600 K": [2.4, 2.4, 2.5, 4.0], "900 K": [3.9, 3.9, 4.0, 5.4]}, "seebeck_mass_in_electron_masses": {"300 K": [1.4, 1.5, 1.7, 1.4], "600 K": [1.7, 1.7, 1.7, 1.5], "900 K": [1.7, 1.7, 1.7, 1.6]}, "highest_power_factor_over_relaxation_time_1e10_W_per_m_K2_s": {"300 K": 2.9, "600 K": 1.2, "900 K": 0.051}, "doping_at_that_power_factor_per_cm3": {"300 K": 5e+20, "600 K": 1e+21, "900 K": 1e+21}, "seebeck_coefficient_at_that_power_factor_microvolt_per_K": {"300 K": -62, "600 K": -38, "900 K": -8}, "overlap_of_these_bands_eV": 0.11}, "ground_state": {"method": "r²SCAN", "program": "dft", "energy_above_hull_meV_per_atom": 0, "magnetic_order": "none"}, "notes_on_the_results": {"notes": ["The bands are r²SCAN's, corrected by a fit to HSE06's own levels at 48 k-points. Near the edges the fit misses a point that is left out of it by about 14 meV, on average.", "The bands have an overlap of 0.11 eV, against an overlap of 0.08 eV in r²SCAN with spin–orbit coupling. A narrow gap or an overlap can change much with the method, and these results with it. HSE06 was made self-consistent on a thin k-mesh, which can widen a narrow gap by about 0.05 eV.", "Within 0.3 eV of their bottom, the conduction bands have minima at a point near k = (−0.58, 0.29, 0.29) (2 valleys, in one spin–orbit branch), at a point near k = (−0.57, 0.31, 0.31) (2 valleys, in one spin–orbit branch, 0.04 eV higher), at a point near k = (0.15, 0.08, −0.35) (2 valleys, in one spin–orbit branch, 0.09 eV higher), at a point near k = (0.53, −0.25, 0.33) (2 valleys, in one spin–orbit branch, 0.21 eV higher) and further off at other points. Here k is in the reciprocal axes of the conventional cell. Valleys with a barrier of under 15 meV between them count as one. Where the coupling parts the spins, a valley that is named for a point may lie beside it.", "If the real crystal has a gap, even HSE06 may leave it too narrow or closed, since the structure was relaxed without one, which can move the bonds that set it.", "The undoped crystal's own electrons and holes change the coefficient by 10 μV/K or more up to 10²⁰ per cm³ at 300 K, up to 10²¹ at 600 K and up to 10²¹ at 900 K, and the second set's often at heavier doping and lower temperature too. Those values, of which some even have their sign reversed, hang on the overlap, and on giving electrons and holes the same relaxation time.", "The undoped values hang on the overlap, and the coefficient above all on the assumption that electrons and holes have the same relaxation time.", "The highest power factor is sought among the dopings of 10¹⁷ to 10²¹ per cm³ that give the coefficient the carriers' own sign, and leave the Fermi level within 0.5 eV of the overlap. At 600 and 900 K it is still rising at one of those limits. At 300, 600 and 900 K its coefficient is under 100 μV/K in size, so the carriers' own conduction of heat would leave a poor thermoelectric.", "The remaining notes are on the crystal's structure and ground state.", "The ground state's bands, in r²SCAN, touch or overlap only slightly, and that functional can close a real gap."]}, "run_times": {"this_property": ["r²SCAN+SOC single point with band energies, 17 runs (32 atoms, 120 k-points): from 2.5 min (bands at 17 k-points) to 8.9 min (bands at 54 k-points) on 16 vCPUs, summing to 2.0 h.", "Gaussian-process model of a hybrid's correction to the bands, 4 runs: 4 to 8 s each on 4 vCPUs, summing to 26 s.", "HSE06+SOC single point with band energies, 7 runs (32 atoms, 8 k-points, bands at 6 k-points, light settings): 5.4 to 19 min each on 32 vCPUs (Intel Xeon), summing to 66 min.", "BoltzTraP2, band interpolation and Boltzmann transport (32 atoms, 28 bands, 599 irreducible k-points): 30 s on 4 vCPUs (AMD EPYC).", "BoltzTraP2, band interpolation and search for valleys (32 atoms, 28 bands, 599 irreducible k-points): 16 s on 4 vCPUs (AMD EPYC).", "Together these used 67 vCPU-hours."]}}